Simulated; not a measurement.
{"formula": "Au3ScO6", "space_group": "P-1", "property": "point defect", "of": {"defect": "N on O's site", "site": ["O", "2i", 0.3172, 0.6549, 0.6745]}, "method": {"name": "r²SCAN supercell at one k-point, searched from several starting structures in PBEsol, corrected for its size, and set against HSE06's band edges", "program": "VASP 6.6.1, with our DFT code for the band edges and the permittivity, and pydefect 0.10.1 for the correction", "known_error": "Twenty-four acceptors' levels were 0.26 eV from measured ones on average, and mostly too deep; formation energies were 0.5 eV off for Schottky and Frenkel pairs, nearly all in halides, and a like calculation of neutral oxygen vacancies was 0.8 eV off."}, "notes": ["Charges from +1 to −1 were calculated, in a supercell of 60 atoms whose images lie 9.6 Å apart. There, at one mean-value k-point, away from Γ, VASP relaxed twelve defect structures with PBEsol, and then, with r²SCAN, the best at each charge that the defect held. A relaxation stops, often at its first step in the second functional, once it is predicted to gain under 4 meV more in the first or 8 meV in the second, and that gain is counted. One that runs out of steps may have up to 50 meV left. The size correction (after Kumagai and Oba) uses a static permittivity of 9.4 to 12.9 by axis. Of three sites it is on the one that is lowest at a charge of −1, by 0.01 and 0.02 eV in PBEsol. Its other charges were started only there, and on another site its levels may differ.", "The remaining notes are on the crystal's structure and ground state.", "In our tests on compounds of Rh, Ir, Pd, Pt or Au with oxygen or a halogen, the gap in r²SCAN was typically 30 to 50% narrower than HSE06's, which may itself be too wide."], "caution": "Some of these results are doubtful; see the notes after them.", "values": {"host_band_gap_eV": 2.54, "stable_charges": [1, 0, -1], "transition_levels": [{"charges": "+1/0", "above_valence_band_eV": 0.3, "below_conduction_band_eV": 2.23}, {"charges": "0/-1", "above_valence_band_eV": 2.05, "below_conduction_band_eV": 0.49}], "formation_energy_with_fermi_level_at_valence_band_top_eV": {"+1": 3.57, "0": 3.87, "-1": 5.92}, "formation_energy_with_fermi_level_in_mid_gap_eV": 3.87, "growth_for_these_energies": {"chemical_potentials_from_elements_at_0_K_eV": {"N": -1.03, "O": -0.28}, "in_equilibrium_with": ["elemental Au", "N₂ gas at 1000 K and 1 bar", "solid Sc₂O₃ from the Materials Project"]}, "unpaired_electrons": {"+1": 0, "0": 1, "-1": 0}, "capture_of_a_carrier": {"charge_before": -1, "captures": "hole", "zero_phonon_line_eV": 2.05, "relaxation_energy_eV": 0.74, "mean_phonon_energy_meV": 38, "huang_rhys_factor": 19.3, "classical_barrier_to_nonradiative_capture_eV": 0.57, "emission_peak_if_radiative_eV": 1.3, "emission_width_at_300_K_eV": 0.5}}, "structure": {"cell": {"a": 4.367, "b": 5.727, "c": 5.832, "alpha": 67.9, "beta": 87.1, "gamma": 90.82}, "sites": [["Au", "1a", 0, 0, 0], ["Au", "1e", 0.5, 0.5, 0], ["Au", "1f", 0.5, 0, 0.5], ["Sc", "1g", 0, 0.5, 0.5], ["O", "2i", 0.1793, 0.1435, 0.6517], ["O", "2i", 0.2393, 0.6884, 0.154], ["O", "2i", 0.3172, 0.6549, 0.6745]], "relaxed_in": "r²SCAN", "starting_structure": "a guess, made by putting other elements into another crystal's structure, and relaxing or resizing it with learned potentials"}, "ground_state": {"method": "r²SCAN", "program": "our DFT code", "energy_above_hull_meV_per_atom": 0, "magnetic_order": "none"}, "notes_on_the_results": {"notes": ["Aligned by the mean electrostatic potential, HSE06's valence-band top lies 0.84 eV below r²SCAN's, and its conduction-band bottom 0.47 eV above r²SCAN's, whose gap is 1.23 eV with the supercell's settings. These values leave out spin–orbit coupling, which narrows the ground state's gap by 0.02 eV. Unless it is said below, a deep level stays put while those edges move, so its depth changes by that edge's shift.", "At a charge of −1, it has 2 Au at 1.97 Å and 1 Sc at 2.13 Å, where O had 2 Au at 1.98 Å and 1 Sc at 2.13 Å, and lies 0.3 Å off the site. At a charge of 0, with one unpaired electron and 78% of the atoms' spin on one N, it has 2 Au at 1.95 Å and 1 Sc at 2.24 Å, where O had 2 Au at 1.98 Å and 1 Sc at 2.13 Å. At a charge of +1, it has 2 Au at 1.93 Å and 1 Sc at 2.24 Å, where O had 2 Au at 1.98 Å and 1 Sc at 2.13 Å.", "By these energies the crystal can't form from O₂ at 1000 K and 1 bar (−1.10 eV for O), so the growth that needs the least of that gas is taken, whether or not it is the best.", "At a charge of −1 the defect can capture a hole from the valence-band top, which frees 2.05 eV. The atoms then move, by 3.5 amu^½ Å in mass-weighted distance, and give 0.74 eV to phonons, so the emission peaks at 1.30 eV. Of that relaxation, 0.13 eV is the correction for the cell's size, mostly for the ions' polarisation beyond it. The motion and its forces are only those within the cell. By the forces that set off that motion, the phonons' mean energy is 38 meV, and so the Huang–Rhys factor is 19. That makes the band 0.40 eV wide at half its height in the cold, and 0.50 eV at 300 K. The two states' parabolas cross 0.57 eV up, which is the classical barrier to capture without light. Any error in HSE06's gap passes into these energies. Stiff modes rule the phonons' mean energy, so the Huang–Rhys factor is a lower bound. In our tests in GaN, this method's emission peaks were 0.15 to 0.9 eV too low.", "Not every starting structure settled in the search for a distortion that traps a hole at a charge of −1, so a lower state at a charge of 0 may have been missed.", "The level (+1/0) lies inside r²SCAN's own valence band, and would leave the gap if it moved with that edge to HSE06's. Only the nearest neighbours are listed, so longer bonds may be left out. HSE06 often makes so wide a gap too narrow, by a few tenths of an eV or, in the widest, by over 2 eV, so levels may lie further from one edge or both than is given, and one just inside the true gap may be missed. The edges' error also passes into the formation energies of charged states, and of those with a shallow or localised carrier."]}, "run_times": {"this_property": ["Our DFT code, r²SCAN single point (10 atoms, 72 k-points): 9 s on 4 vCPUs (AMD EPYC).", "Our DFT code, HSE06 single point with band energies (10 atoms, 120 k-points, bands at 4 k-points): 76 s on 16 vCPUs (AMD EPYC).", "Our DFT code, r²SCAN single point with band energies (10 atoms, 140 k-points, bands at 4 k-points): 14 s on 4 vCPUs (AMD EPYC).", "Our DFT code, r²SCAN DFPT Γ-point phonons, permittivity and Born charges with their ground state (10 atoms, 180 k-points, further k-points of its own for the field's response): 63 s on 16 vCPUs (AMD EPYC).", "pydefect, finite-size charge corrections, 21 runs: 2 to 3 s each on 4 vCPUs, summing to 43 s.", "Its runs, timed or not, include those on the perfect crystal, and any on an element, but not those behind its hull of competing phases."]}}